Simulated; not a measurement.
{"formula": "Sc4Ti3O12", "space_group": "P-1", "property": "spin–orbit splittings at the band edges", "method": {"name": "r²SCAN with spin–orbit coupling", "program": "dft", "known_error": "In our tests on 11 semiconductors with no atom heavier than tellurium, r²SCAN's split-off energies were typically 5% under the measured ones (in Carrier and Wei, arXiv:cond-mat/0403409), while its gaps are usually too narrow, and its spin splittings have had only one test against measurement (Sakano et al., arXiv:1205.3005)."}, "notes": ["The bands, and so the gap, were made self-consistent with spin–orbit coupling, with no atom moved.", "The crystal has an inversion, which with time reversal keeps every level twofold, so no band's spins are split.", "Coordinates of k are in the reciprocal axes of the conventional cell.", "The remaining notes are on the crystal's structure and ground state.", "In a wide-gap oxide of Ti, V, Nb, Ta, Mo or W, the gap in r²SCAN is typically 0 to 15% below the measured edge of absorption, by our tests."], "values": {"r²SCAN_gap_without_the_coupling_eV": 3.28, "r²SCAN_gap_with_the_coupling_eV": 3.28, "valence_top_at": "near k = (0.29, −0.46, 0.37)", "conduction_bottom_at": "near k = (0.04, 0.04, 0.17)", "valence_spin_splitting_meV": 0, "valence_spin_splitting_coefficient_α_eV_Å": 0, "conduction_spin_splitting_meV": 0, "conduction_spin_splitting_coefficient_α_eV_Å": 0}, "structure": {"cell": {"a": 5.874, "b": 6.027, "c": 12.067, "alpha": 99.55, "beta": 99.97, "gamma": 98.63}, "sites": [["Sc", "2i", 0.1133, 0.1363, 0.407], ["Sc", "2i", 0.1988, 0.3867, 0.683], ["Sc", "2i", 0.198, 0.3831, 0.1837], ["Sc", "2i", 0.3672, 0.6934, 0.9474], ["Ti", "2i", 0.1043, 0.1551, 0.9134], ["Ti", "2i", 0.3445, 0.6606, 0.4441], ["Ti", "2i", 0.492, 0.9877, 0.7395], ["O", "2i", 0.0694, 0.8259, 0.9634], ["O", "2i", 0.0828, 0.4086, 0.8403], ["O", "2i", 0.0824, 0.4205, 0.3406], ["O", "2i", 0.096, 0.8165, 0.4595], ["O", "2i", 0.1727, 0.0262, 0.2018], ["O", "2i", 0.1929, 0.0469, 0.6945], ["O", "2i", 0.3149, 0.4255, 0.0393], ["O", "2i", 0.3227, 0.4254, 0.5363], ["O", "2i", 0.4122, 0.0883, 0.9048], ["O", "2i", 0.4119, 0.6924, 0.2939], ["O", "2i", 0.4292, 0.6889, 0.7777], ["O", "2i", 0.4713, 0.1255, 0.4103]], "relaxed_in": "r²SCAN", "starting_structure": "a calculated one from the Materials Project"}, "ground_state": {"method": "r²SCAN", "program": "dft", "energy_above_hull_meV_per_atom": 11, "magnetic_order": "none"}, "notes_on_the_results": {"notes": ["Without the coupling, neither edge is a threefold level that lies clear of the other bands, so no split-off energy is given."]}, "run_times": {"this_property": ["r²SCAN+SOC single point with band energies (38 atoms, 24 k-points, with a search for the band edges over many further k-points): 48 s on 16 vCPUs (AMD EPYC)."]}}